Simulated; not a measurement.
{"formula": "ScZr2", "space_group": "C2/m", "property": "plasma frequency and Fermi velocity", "method": {"name": "r²SCAN", "program": "The DFT code and BoltzTraP2 26.3.1", "known_error": "In our tests on 28 metals, its plasma frequencies missed the measured ones by 13% in the median and were mostly too high, most of all in the magnets Fe and FeSn, at 1.7 and 2.6 times the measured."}, "notes": ["BoltzTraP2 interpolated the bands from 3326 irreducible k-points. The sums over the Fermi surface are at 300 K, without spin–orbit coupling. The plasma frequency is Drude's, unscreened. All electrons are taken to have one mean free path λ, which isn't calculated. Correlations that make electrons heavier are left out."], "caution": "The crystal's structure or ground state is in some doubt; see the notes after the results.", "values": {"plasma_frequency_eV": 2.69, "rms_fermi_velocity_1e5_m_per_s": 2.56, "resistivity_times_mean_free_path_1e-16_ohm_m2": 19.8, "lowest_plasma_frequency_eV": 2.26, "highest_plasma_frequency_eV": 3.07, "resistivity_times_mean_free_path_along_best_axis_1e-16_ohm_m2": 15.1, "resistivity_times_mean_free_path_along_worst_axis_1e-16_ohm_m2": 28.9}, "structure": {"cell": {"a": 11.765, "b": 3.252, "c": 7.634, "beta": 103.11}, "sites": [["Sc", "4i", 0.0289, 0, 0.3077], ["Zr", "4i", 0.3014, 0, 0.358], ["Zr", "4i", 0.3607, 0, 0.9723]], "relaxed_in": "r²SCAN", "starting_structure": "a calculated one from the Alexandria database"}, "ground_state": {"method": "r²SCAN", "program": "dft", "energy_above_hull_meV_per_atom": 18, "magnetic_order": "none"}, "notes_on_the_results": {"notes": ["The plasma frequency is 3.07 eV along b, 2.68 at 18° from c and 2.26 at 18° from the normal to the bc plane, with a root mean square of 2.69. On their own k-mesh, these sums have 1.00 states per eV and atom at the Fermi level.", "The resistivity times λ is 15.1 × 10⁻¹⁶ Ω m² along b, 19.7 at 24° from c and 28.9 along [101], with a harmonic mean of 19.8.", "The remaining notes are on the crystal's structure and ground state.", "Another structure of this formula, one from OQMD in space group Cmcm, lies 10 meV per atom below the crystal."]}, "run_times": {"this_property": ["r²SCAN single point with band energies, 8 runs (6 atoms, 375 k-points): from 13 s (bands at 320 k-points) to 32 s (bands at 1,663 k-points) on 16 vCPUs (Intel Xeon), summing to 2.5 min.", "BoltzTraP2, band interpolation and Boltzmann transport, 3 runs (6 atoms, 7 bands): from 3 s (148 irreducible k-points) to 5 s (1,018 irreducible k-points) on 4 vCPUs (Intel Xeon), summing to 11 s.", "BoltzTraP2, band interpolation and Boltzmann transport (6 atoms, 7 bands, 3,326 irreducible k-points): 24 s on 32 vCPUs (Intel Xeon).", "Together these used 54 vCPU-minutes."]}}